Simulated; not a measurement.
{"formula": "MgZn7Se8", "space_group": "F-43m", "property": "self-trapping of a carrier as a small polaron", "of": {"carrier": "electron"}, "method": {"name": "r²SCAN supercell at one k-point, searched from several distortions in PBEsol, with the carrier's self-interaction avoided by taking its energy from an orbital of the distorted, neutral cell and its forces from a run with a twentieth of it", "program": "VASP 6.6.1, with our DFT code for the permittivities", "known_error": "In 34 cases in oxides and halides, of which only three were free holes, it agreed with measurement on whether a carrier traps itself."}, "notes": ["A starting distortion around a single atom was calculated for Zn, and for no other element.", "Only a few of the crystal's bonds and sites were distorted, so a trap elsewhere isn't ruled out.", "The remaining notes are on the crystal's structure and ground state.", "The gap in r²SCAN is typically 20 to 30% too narrow, by our tests."], "values": {"trapping_energy_eV": 0.0}, "structure": {"cell": {"a": 11.402}, "sites": [["Mg", "4a", 0, 0, 0], ["Zn", "4b", 0.5, 0.5, 0.5], ["Zn", "24g", 0, 0.25, 0.25], ["Se", "16e", 0.128, 0.128, 0.128], ["Se", "16e", 0.6251, 0.6251, 0.6251]], "relaxed_in": "r²SCAN", "starting_structure": "an ordered model of a disordered alloy, made by putting other elements into a structure from the Materials Project or the Crystallography Open Database and relaxing it with the learned potential PET-OMat"}, "ground_state": {"method": "r²SCAN", "program": "our DFT code", "energy_above_hull_meV_per_atom": 9, "magnetic_order": "none"}, "notes_on_the_results": {"notes": ["The supercell has 64 atoms, and its images lie 11.4 Å apart. In that cell, at one mean-value k-point, away from Γ, VASP relaxed three starting distortions with PBEsol, in which none bound the electron, and then the likeliest of them with r²SCAN. In r²SCAN, at that k-point, the undistorted cell's lowest empty orbital is 52% on Se and 47% on Zn, counting only what lies within spheres about the atoms, which would miss much of it if it is s-like.", "No self-trapped electron was found. From the likeliest starting structure it spread too far to count as localised in both functionals, even when the forces that it exerts on the atoms were artificially increased. So the trapping energy is given as 0. A large polaron, wider than the cell, isn't ruled out."]}, "run_times": {"this_property": ["Our DFT code, r²SCAN single point (16 atoms, 3×3×3 k-mesh): 11 s on 4 vCPUs (AMD EPYC).", "Our DFT code, r²SCAN DFPT Γ-point phonons, permittivity and Born charges with their ground state (16 atoms, 4×4×4 k-mesh, further k-points of its own for the field's response): 81 s on 16 vCPUs (AMD EPYC)."]}}